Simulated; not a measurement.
{"formula": "Nb6IrGa", "space_group": "Pm-3", "property": "optical response and colour of a metal", "method": {"name": "r²SCAN", "program": "dft", "known_error": "In our tests on 21 metals, its reflectance near 633 nm missed the measured one by 4 percentage points in the median, but by 19 to 28 in copper, TiN and AuAl₂, and in an earlier test by 38 in VN."}, "notes": ["The spectrum is that of independent particles, without local fields or spin–orbit coupling. The free electrons' damping isn't calculated, but taken as 0.1 eV. The transitions between bands are smeared by 0.1 eV, and their lifetimes, which would smooth peaks and dips, are left out.", "A reflectance is a flat surface's at normal incidence, and the colour is that of its mirror reflection in daylight. They and ε are means over polarisations. The film is free-standing and has that mean ε, and the sunlight is AM1.5G. The sphere is far smaller than the wavelength, and a value for a range is a mean over photon energy.", "The lowest plasmon is taken as the first energy at which ε₁ rises through zero with an ε₂ under 2, or under 5 if that zero is sharp. The strongest peak of energy loss can lie far higher. Over 8 eV ε₁ often grazes zero, so the plasmon can be many eV wide, and another zero could have counted. Its energy hasn't been tested against measurement."], "values": {"unscreened_plasma_energy_of_free_electrons_eV": 3.48, "lowest_plasmon_eV": 22.04, "interband_onset_eV": null, "reflectance_percent": {"450 nm": 60, "550 nm": 64, "633 nm": 68, "650 nm": 69}, "permittivity_at_633_nm": {"ε1": -11, "ε2": 34}, "interband_ε2": {"0.5 eV": 116, "0.75 eV": 54, "1 eV": 55, "1.25 eV": 66, "1.5 eV": 50, "2 eV": 33, "3 eV": 20, "5 eV": 11}, "plasmonic_quality_−ε1/ε2_at_633_nm": 0.33, "colour_CIELAB": {"L*": 84, "a*": 2, "b*": 3, "C*": 3}, "sunlight_absorbed_by_an_opaque_piece_percent": 33, "daylight_through_a_10_nm_film_percent": 14, "absorption_of_a_small_sphere_in_water_um2_per_um3": {"400 to 700 nm": 10, "700 to 1350 nm": 2.6}, "mean_interband_ε2_from_800_to_2500_nm": 63}, "structure": {"cell": {"a": 5.152}, "sites": [["Nb", "6f", 0.2455, 0, 0.5], ["Ir", "1a", 0, 0, 0], ["Ga", "1b", 0.5, 0.5, 0.5]], "relaxed_in": "r²SCAN", "starting_structure": "a calculated one, made by putting other elements into a structure from the Materials Project or the Crystallography Open Database and relaxing it with the learned potential PET-OMat"}, "ground_state": {"method": "r²SCAN", "program": "dft", "energy_above_hull_meV_per_atom": 6, "magnetic_order": "none"}, "notes_on_the_results": {"notes": ["The mean ε₁ first rises through zero at 0.84 eV, but with an ε₂ of 47 that is too damped to count as a plasmon. The lowest zero that is sharp, or has little loss, is the plasmon at 22.04 eV.", "Up to 8 eV, the mean ε₂ of the transitions between bands has a local peak of 68 at 1.2 eV. It is already over 1 at 0.3 eV, the lowest energy that is looked at, so no onset is given. A clear window, in which it stays under 1 just above the plasmon, is looked for only where the plasmon lies under 5 eV.", "The absorption of a small sphere of it in water has no strong, clear peak between 0.5 and 5 eV, but rises to 50 μm² per μm³ by 5 eV. The sphere's plasmon needs ε₁ near −3.5 and a small ε₂."]}, "run_times": {"this_property": ["r²SCAN single point with independent-particle optics (8 atoms, 432 k-points, 76 empty bands, k·p interpolation between the k-points): 8.0 min on 4 vCPUs (AMD EPYC)."]}}